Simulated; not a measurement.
{"formula": "V6RuIr5", "space_group": "P2/m", "property": "magnetic ground state among collinear orders", "method": {"name": "r²SCAN", "program": "dft", "known_error": "On metals of V to Ni other than oxides and halides in our tests, it told rightly whether a magnet has a net moment or is an antiferromagnet in 82 of 96, made strong magnets' net moments 14% too large on average, and gave moments to 13 of 22 that have no magnetic order. Its competing phases and elements may have used any of our builds. Put on one zero, their energies agreed within 0.13 meV per atom in nine of ten, but about one magnetic run in fifty ended in another state."}, "notes": ["The moments are spins alone, and a site's is that within a sphere whose radius is about 0.4 of its atom's shortest bond.", "A label such as V1 counts that element's sites, in the structure's order.", "The values with spin–orbit coupling rest on a further run, with no atom moved and the spins started along c. All the others leave it out.", "Plain r²SCAN's moments in the antiferromagnetic metals that we tested were about right where the measured ones are large, but 1 to 2 μB too high where those are about 2 μB or less. Plain r²SCAN also gives moments, small or large, to many metals that have no magnetic order."], "caution": "Some of these results are doubtful; see the notes after them.", "values": {"magnetic_order": "antiferromagnetic", "kind_of_order_is_decided_in_this_method": true, "net_moment_μB_per_formula_unit": 0.0, "site_moments_μB": {"V1": [0.68, -0.68], "V2": [0.86, -0.86, 0.66, -0.66], "Ru": [0.09, -0.09]}, "with_spin_orbit": {"sizes_of_spin_moments_μB": {"V": {"from": 0.65, "to": 0.86}}}, "without_it_on_the_same_k_points": {"sizes_of_spin_moments_μB": {"V": {"from": 0.65, "to": 0.85}}}, "list_of_orders": [{"order": "spins opposed in none of the V2–V2 pairs at 2.65 Å, all at 2.77 Å, half of the V1–V1 pairs at 2.78 Å, none of the V2–V2 pairs at 2.80 Å, all of the V1–V2 pairs at 2.83 Å and none of the V2–V2 pairs at 3.64 Å", "energy_meV_per_magnetic_atom": -4.4}, {"order": "the ground state's order (spins opposed in none of the V2–V2 pairs at 2.65 Å, none at 2.77 Å, half of the V1–V1 pairs at 2.78 Å, all of the V2–V2 pairs at 2.80 Å, half of the V1–V2 pairs at 2.83 Å and all of the V2–V2 pairs at 3.64 Å)", "energy_meV_per_magnetic_atom": -3.6}, {"order": "spins opposed in none of the V2–V2 pairs at 2.65 Å, none at 2.77 Å, half of the V1–V1 pairs at 2.78 Å, all of the V2–V2 pairs at 2.80 Å, all of the V1–V2 pairs at 2.83 Å and none of the V2–V2 pairs at 3.64 Å", "energy_meV_per_magnetic_atom": -3.0}, {"order": "spins opposed in all of the V2–V2 pairs at 2.65 Å, all at 2.77 Å, half of the V1–V1 pairs at 2.78 Å, none of the V2–V2 pairs at 2.80 Å, none of the V1–V2 pairs at 2.83 Å and none of the V2–V2 pairs at 3.64 Å", "energy_meV_per_magnetic_atom": -0.9}, {"order": "spins opposed in none of the V2–V2 pairs at 2.65 Å, none at 2.77 Å, none of the V1–V1 pairs at 2.78 Å, none of the V2–V2 pairs at 2.80 Å, all of the V1–V2 pairs at 2.83 Å and none of the V2–V2 pairs at 3.64 Å", "energy_meV_per_magnetic_atom": 0}]}, "structure": {"cell": {"a": 4.525, "b": 5.533, "c": 6.599, "beta": 95.01}, "sites": [["V", "2i", 0, 0.2534, 0], ["V", "4o", 0.3421, 0.2458, 0.6659], ["Ru", "1d", 0.5, 0, 0], ["Ir", "1e", 0.5, 0.5, 0], ["Ir", "2m", 0.1556, 0, 0.3295], ["Ir", "2n", 0.1647, 0.5, 0.3339]], "relaxed_in": "r²SCAN", "starting_structure": "a calculated one from the Alexandria database"}, "ground_state": {"method": "r²SCAN", "program": "dft", "energy_above_hull_meV_per_atom": 60}, "notes_on_the_results": {"notes": ["By their coarse meshes of k-points, the list's energies can be several meV off.", "Spins are parallel out to 2.73 Å, and opposed in half of the V1–V2 pairs at 2.80 Å and in all of the V1–V1 pairs at 2.80 Å.", "This is the lowest state found from 45 collinear starts. The list's distances and energies, per V, are from rougher runs with fewer k-points, on the structure relaxed from parallel spins. With the two compared states relaxed and with the full k-points, this state lies 10.0 meV per V below parallel spins. The order that is lowest in the list has no final run to set against this one, so the pattern of the opposed spins is in doubt. The list leaves out further states, from −1.8 up."]}}